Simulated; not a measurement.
{"formula": "HfTaN", "space_group": "C2/m", "property": "band gap", "method": {"name": "HSE06, without phonons or spin–orbit coupling, but for the values that name the coupling", "program": "dft", "known_error": "In our tests HSE06 closed several narrow gaps, of up to 0.3 eV, and an optical one of 0.75 eV. A zero can also be false where the real crystal has a lower symmetry."}, "notes": ["The calculation keeps the crystal's symmetry, so it could miss a gap that needs orbitals or charges to order, or atoms to pair."], "caution": "The crystal's structure or ground state is in some doubt; see the notes after the results.", "structure": {"cell": {"a": 11.385, "b": 3.132, "c": 5.452, "beta": 118.33}, "sites": [["Hf", "4i", 0.1214, 0, 0.4534], ["Ta", "4i", 0.3763, 0, 0.0412], ["N", "4i", 0.2496, 0, 0.2441]], "relaxed_in": "r²SCAN", "starting_structure": "a calculated one from the Alexandria database"}, "values": {"band_gap_eV": 0.0, "band_gap_with_spin_orbit_eV": 0.0}, "ground_state": {"method": "r²SCAN", "program": "dft", "energy_above_hull_meV_per_atom": 76, "band_gap_eV": 0.0, "band_gap_with_spin_orbit_eV": 0.0, "magnetic_order": "none"}, "notes_on_the_results": {"notes": ["When HSE06 is made self-consistent with spin–orbit coupling, there is still no gap.", "The remaining notes are on the crystal's structure and ground state.", "Another structure of this formula, one from Alexandria in space group P4/nmm, lies 28 meV per atom below the crystal."]}, "run_times": {"this_property": ["HSE06 single point with band energies (6 atoms, 225 k-points, bands at 8 k-points): 16 s on 16 vCPUs (AMD EPYC).", "HSE06 single point (6 atoms, 225 k-points): 12 s on 16 vCPUs (AMD EPYC).", "r²SCAN+SOC single point with band energies (6 atoms, 324 k-points, with a search for the band edges over many further k-points): 17 s on 16 vCPUs (AMD EPYC).", "HSE06+SOC single point with band energies (6 atoms, 225 k-points, bands at 4 k-points): 2.0 min on 16 vCPUs (AMD EPYC).", "Together these used 45 vCPU-minutes."]}}